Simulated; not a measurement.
{"formula": "Y3CrPd12", "space_group": "P4/mmm", "property": "magnetic ground state among collinear orders", "method": {"name": "r²SCAN", "program": "dft", "known_error": "On metals of V to Ni other than oxides and halides in our tests, it told rightly whether a magnet has a net moment or is an antiferromagnet in 82 of 96, made strong magnets' net moments 14% too large on average, and gave moments to 13 of 22 that have no magnetic order. Its competing phases and elements may have used any of our builds. Put on one zero, their energies agreed within 0.13 meV per atom in nine of ten, but about one magnetic run in fifty ended in another state."}, "notes": ["The moments are spins alone, and a site's is that within a sphere whose radius is about 0.4 of its atom's shortest bond.", "r²SCAN puts the magnetic metals Cr, Fe and Co too low in energy beside many of their compounds, so one that has been made can seem unstable, most of all where that element is among its competing phases.", "Plain r²SCAN's moments in the antiferromagnetic metals that we tested were about right where the measured ones are large, but 1 to 2 μB too high where those are about 2 μB or less. Plain r²SCAN also gives moments, small or large, to many metals that have no magnetic order."], "caution": "Some of these results are doubtful; see the notes after them.", "structure": {"cell": {"a": 4.059, "c": 16.114}, "sites": [["Y", "1a", 0, 0, 0], ["Y", "2g", 0, 0, 0.2559], ["Cr", "1b", 0, 0, 0.5], ["Pd", "1c", 0.5, 0.5, 0], ["Pd", "1d", 0.5, 0.5, 0.5], ["Pd", "2h", 0.5, 0.5, 0.2568], ["Pd", "4i", 0, 0.5, 0.1282], ["Pd", "4i", 0, 0.5, 0.385]], "relaxed_in": "r²SCAN", "starting_structure": "a calculated one from the Alexandria database"}, "values": {"magnetic_order": "antiferromagnetic", "kind_of_order_is_decided_in_this_method": true, "net_moment_μB_per_formula_unit": 0.0, "site_moments_μB": {"Cr": [3.46, -3.46]}, "list_of_orders": [{"order": "the ground state's order (spins opposed in all of the Cr–Cr pairs at 4.06 Å and all at 16.08 Å)", "energy_meV_per_magnetic_atom": -78}, {"order": "spins opposed in all of the Cr–Cr pairs at 4.06 Å and none at 16.08 Å", "energy_meV_per_magnetic_atom": -74}, {"order": "spins opposed in half of the Cr–Cr pairs at 4.06 Å and none at 16.08 Å", "energy_meV_per_magnetic_atom": -27}, {"order": "spins opposed in half of the Cr–Cr pairs at 4.06 Å and all at 16.08 Å", "energy_meV_per_magnetic_atom": -25}, {"order": "parallel spins", "energy_meV_per_magnetic_atom": 0}]}, "ground_state": {"method": "r²SCAN", "program": "dft", "energy_above_hull_meV_per_atom": 17}, "notes_on_the_results": {"notes": ["By their coarse meshes of k-points, the list's energies can be several meV off.", "Spins are opposed in all of the Cr–Cr pairs at 4.06 Å and in none at 5.74 Å. The spins form alternating (111) layers, 2.8 Å apart.", "This is the lowest state found from six collinear starts. The list's distances and energies, per Cr, are from rougher runs with fewer k-points, on the structure relaxed from parallel spins. With the two compared states relaxed and with the full k-points, this state lies 86 meV per Cr below parallel spins. The list leaves out further states, from +0.7 up."]}}